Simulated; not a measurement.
{"formula": "Y2C", "space_group": "R-3m", "property": "electron–phonon coupling and superconductivity", "method": {"name": "An attempt at harmonic phonons and their coupling to the electrons by linear response in r²SCAN, without spin–orbit coupling, and then at the isotropic Eliashberg equations, with an assumed μ* of 0.13, the conventional value (arXiv:cond-mat/9604124), which we take at the phonons' root mean square energy", "program": "dft", "known_error": "In our tests on 39 superconductors it gave 0.3 to 5.5 times the measured transition temperature, and typically 1.3 times, on 20 its λ was typically 1.5 times the value inferred from experiment, and a few metals that hardly superconduct, or don't, got transitions of up to 12 K."}, "notes": ["The second relaxation and the linear response have no dispersion forces."], "caution": "Some of these results are doubtful; see the notes after them.", "structure": {"cell": {"a": 3.609, "c": 18.311}, "sites": [["Y", "6c", 0, 0, 0.2601], ["C", "3a", 0, 0, 0]], "relaxed_in": "r²SCAN+rVV10", "starting_structure": "a measured one from the Crystallography Open Database"}, "values": {"electron_phonon_coupling_lambda": null, "superconducting_temperature_K": null}, "ground_state": {"method": "r²SCAN+rVV10", "program": "dft", "energy_above_hull_meV_per_atom": 0, "magnetic_order": "ferromagnetic"}, "notes_on_the_results": {"notes": ["No value is given. The ground state has moments, which a run in PBEsol didn't keep, and this calculation is of the crystal without them.", "The run's numbers follow all the same. They may be far off.", "The DFT code relaxed the crystal again in r²SCAN, where its volume is 0.9% larger. Linear response gave its harmonic phonons and their coupling to the electrons, on a mesh that stands for a supercell 12 Å wide. The electrons' smearing of 0.4 eV, with which the phonons were calculated, can hide a weak charge-density wave. For the sums over the Fermi surface, the phonons and their coupling were interpolated onto a much denser mesh.", "Coupling: λ = 0.27, with 0.99 states per eV per atom at r²SCAN's Fermi level. The density of states is averaged over much less than 0.1 eV, and a mean over that range differs from it. The phonons that couple have a logarithmic mean of 18.3 meV and a root mean square of 26.9 meV, so λ⟨ω²⟩ = 196 meV². That product goes inversely as the mass of the atoms that move, so it weighs light atoms most, and compares the strength of scattering only between crystals of like masses. The highest phonon is 63.4 meV.", "Phonons under 17.0 meV give half of λ. By wavevector, the 26% of the zone that couples most strongly gives half. The three lowest of the 9 branches give 47%. By the atoms that move, Y gives 0.21 and C gives 0.07.", "Transition: the isotropic Eliashberg equations give none down to 0.1 K with an assumed repulsion of μ* = 0.13, or even 0.10.", "The coupling makes the electrons 1 + λ = 1.27 times as heavy, and with that their heat capacity over the temperature is γ = 8.91 mJ/(mol K²) per formula unit. The bands alone give a plasma energy of E = 2.3 eV and a Fermi speed of v = 0.22 × 10⁶ m/s, in the mean over directions. With no isotropic transition, no gap, penetration depth or coherence length is given.", "With an eighth of the points on the mesh for the Fermi surface, λ comes out 8% higher. The density of states on the mesh for the Fermi surface is 4% below the converged one, so λ is probably about as much too low. The figure that is given for the states at the Fermi level is the converged one, and not the mesh's. The phonons' own mesh wasn't refined. The phonons were calculated directly at none of the wavevectors that would double the primitive cell, so an instability there could be missed.", "The Fermi level lies on a narrow peak, where the density of states is 37% above its mean over about 0.2 eV either way. The smeared phonons don't feel that peak, and scattering would wash it out, so λ may be too high.", "The remaining notes are on the crystal's structure and ground state.", "Learned potentials relaxed some other structures of this formula and put them higher, and DFT didn't calculate them, so one may still be lower.", "DFT often gives a metal weak moments that the real one lacks, so this one's may not be real."]}, "run_times": {"this_property": ["r²SCAN single point (3 atoms, 196 k-points): 6 s on 4 vCPUs (AMD EPYC).", "r²SCAN relaxation (3 atoms, 500 k-points, 4 steps): 7 s on 4 vCPUs (AMD EPYC).", "r²SCAN relaxation (3 atoms, 2,916 k-points, 3 steps): 7 s on 16 vCPUs (AMD EPYC).", "r²SCAN DFPT electron–phonon coupling with its ground state, Boltzmann resistivity and Eliashberg equations (3 atoms, 675 k-points, 25-point q-mesh, 12,800-point fine k- and q-mesh): 12 min on 16 vCPUs (AMD EPYC).", "Together these used 3.3 vCPU-hours."]}}